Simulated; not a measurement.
{"formula": "Hf8FeCo2", "space_group": "C2/m", "property": "relaxed structure and formation energy", "method": {"name": "r²SCAN", "program": "dft", "known_error": "On magnetic metals in our tests, it missed measured formation enthalpies by 0.08 eV per atom and volumes by 2% on average. Its competing phases and elements may have used any of our builds. Put on one zero, their energies agreed within 0.13 meV per atom in nine of ten, but about one magnetic run in fifty ended in another state."}, "notes": ["A learned potential took the relaxation's first steps, and DFT finished it. No distortion of lower symmetry was looked for, except any that an order of spins or orbitals brings, so the crystal may be unstable against one.", "The values with spin–orbit coupling rest on a further run, with no atom moved and the spins started along c. All the others leave it out.", "The hull is built from a list of measured and predicted phases of these elements, in the same method. Most of those were relaxed by a learned potential and then loosely by DFT, which in a few left the potential's cell as it was.", "In our tests the cohesive energies of 22 transition metals missed by 0.4 eV per atom on average, and a compound carries its elements' errors in proportion.", "The states at the Fermi level are averaged over about 0.1 eV.", "A label such as Hf1 counts that element's sites, in the structure's order.", "The formation energy is relative to hcp Hf, ferromagnetic bcc Fe and ferromagnetic fcc Co (lower in r²SCAN than its usual form).", "Our list of phases has no other structure of this formula, so none was compared.", "r²SCAN puts the magnetic metals Cr, Fe and Co too low in energy beside many of their compounds, so one that has been made can seem unstable, most of all where that element is among its competing phases. In our tests, the formation energies of CoSb, Co₂P, Zr₂Co, HfCo₂, FeGe, FeSi and Cr₃Si lay about 0.1 to 0.2 eV per atom above measured ones, but those of Pt's alloys with Cr or Fe (CrPt₃, FePt, FePt₃ and Fe₃Pt) lay about as far below.", "r²SCAN can give a metal moments that are too large, or that the real one lacks, and can choose the wrong order."], "values": {"formation_energy_eV_per_atom": -0.078, "energy_above_hull_meV_per_atom": 107, "cohesive_energy_eV_per_atom": 5.99, "band_gap_eV": 0.0, "states_at_fermi_level_per_eV_per_atom": 0.61, "unenhanced_sommerfeld_coefficient_mJ_per_K2_per_mol_of_atoms": 1.43, "density_g_per_cm3": 12.88, "volume_Å3_per_atom": 18.78, "magnetic_order": "antiferromagnetic", "kind_of_order_is_decided_in_this_method": true, "net_moment_μB_per_formula_unit": 0.0, "formation_energy_with_spin_orbit_eV_per_atom": -0.083, "band_gap_with_spin_orbit_eV": 0.0, "states_at_fermi_level_with_spin_orbit_per_eV_per_atom": 0.62, "dimensions_of_bonding": 3, "is_polar": false, "nearest_neighbours_Å": {"Hf–Co": 2.42, "Hf–Fe": 2.61}, "neighbours": {"Hf1": "1 Fe at 2.77 Å, 10 Hf at 2.91 to 3.34 Å and 2 Co at 3.20 Å", "Hf2": "3 Co (1 at 2.42 and 2 at 2.79 Å), 1 Fe at 2.61 Å and 9 Hf at 2.97 to 3.37 Å", "Hf3": "3 Co (1 at 2.43 and 2 at 2.81 Å) and 9 Hf at 2.96 to 3.44 Å", "Hf4": "1 Co at 2.62 Å, 2 Fe at 2.82 Å and 9 Hf at 3.07 to 3.44 Å", "Fe": "8 Hf (2 at 2.61, 2 at 2.77 and 4 at 2.82 Å) [cube]", "Co": "9 Hf (7 at 2.42 to 2.81 and 2 at 3.20 Å)"}, "shortest_distances_of_other_pairs_Å": {"Co–Co": 3.99}, "lowest_mixture_of_other_formulas": [{"formula": "Hf", "share_of_atoms": 0.5}, {"formula": "HfCo", "space_group": "Pm-3m", "share_of_atoms": 0.364, "formation_energy_eV_per_atom": -0.412, "structure_is_from": "the Materials Project"}, {"formula": "HfFe2", "space_group": "Fd-3m", "share_of_atoms": 0.136, "formation_energy_eV_per_atom": -0.256, "structure_is_from": "the Materials Project"}], "energy_above_that_mixture_meV_per_atom": 107}, "structure": {"cell": {"a": 15.259, "b": 4.575, "c": 6.02, "beta": 100.58}, "sites": [["Hf", "4i", 0.0889, 0, 0.4441], ["Hf", "4i", 0.1676, 0, 0.9643], ["Hf", "4i", 0.3056, 0, 0.6752], ["Hf", "4i", 0.4651, 0, 0.2433], ["Fe", "2a", 0, 0, 0], ["Co", "4i", 0.2956, 0, 0.2683]], "relaxed_in": "r²SCAN", "before_relaxation": {"source": "a calculated one from the Alexandria database", "space_group": "C2/m", "cell": {"a": 15.323, "b": 4.573, "c": 6.039, "beta": 100.37}, "sites": [["Hf", "4i", 0.0888, 0, 0.443], ["Hf", "4i", 0.1666, 0, 0.9648], ["Hf", "4i", 0.3041, 0, 0.6748], ["Hf", "4i", 0.4665, 0, 0.2419], ["Fe", "2a", 0, 0, 0], ["Co", "4i", 0.2973, 0, 0.2677]]}}, "run_times": {"relaxation_and_ground_state": ["The learned potential PET-OMat, first guess at the structure, which DFT may not use (11 atoms): 11 s on 4 vCPUs (AMD EPYC).", "r²SCAN single point, 2 runs (11 atoms): 40 s (196 k-points, light settings) and 50 s (48 k-points, spin-polarised) on 4 vCPUs (Intel Xeon).", "r²SCAN single point, 16 runs (spin-polarised): from 20 s (11 atoms, 192 k-points, light settings) to 2.0 min (22 atoms, 270 k-points) on 16 vCPUs, summing to 17 min.", "r²SCAN relaxation, 3 runs (spin-polarised): from 63 s (11 atoms, 192 k-points, 7 steps) to 2.5 min (22 atoms, 100 k-points, 5 steps) on 16 vCPUs (Intel Xeon), summing to 5.9 min.", "r²SCAN single point with band energies (22 atoms, 270 k-points, bands at 340 k-points, spin-polarised): 8.4 min on 16 vCPUs (Intel Xeon).", "r²SCAN single point with density of states (22 atoms, 48 k-points, 384-point k-mesh for the density of states, spin-polarised): 2.0 min on 16 vCPUs (Intel Xeon).", "r²SCAN+SOC single point with density of states (22 atoms, 48 k-points, 384-point k-mesh for the density of states): 10 min on 16 vCPUs (Intel Xeon).", "Together these used 12 vCPU-hours."]}}